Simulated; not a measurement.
{"formula": "GdTa7O19", "space_group": "P-6c2", "property": "Bader charges", "method": {"name": "r²SCAN, with Bader's analysis of the density", "program": "our DFT code", "known_error": "In our tests on over 100 crystals, our DFT code's and VASP's mean charges of an element differed by 0.01 e in the median, and by about 0.3 e at most, in perchlorates, where our DFT code's match a calculation with all the electrons."}, "notes": ["Sites are numbered by element in the order of the structure's list, and are given only where an element's atoms differ by 0.05 e or more.", "A Bader charge is not an oxidation state: in a salt it's usually smaller, and in an alloy it also counts how the atoms share the space.", "Our own script averages the atoms' charges, and gives any maximum of the density on a bond between two like atoms of a non-metal or metalloid to those atoms.", "The values leave out spin–orbit coupling.", "The remaining notes are on the crystal's structure and ground state.", "In a wide-gap oxide of Ti, V, Nb, Ta, Mo or W, the gap in r²SCAN is typically 0 to 15% below the measured edge of absorption, by our tests.", "With spin–orbit coupling a gap in r²SCAN is usually too narrow, so it needn't be nearer the real one than the gap without.", "r²SCAN can choose the wrong magnetic order, or give one to a crystal that really has none."], "caution": "The crystal's structure or ground state is in some doubt; see the notes after the results.", "structure": {"cell": {"a": 6.219, "c": 19.933}, "sites": [["Gd", "2a", 0, 0, 0], ["Ta", "2c", "1/3", "2/3", 0], ["Ta", "12l", 0.0268, 0.3338, 0.1559], ["O", "4g", 0, 0, 0.1315], ["O", "4h", "1/3", "2/3", 0.1669], ["O", "6k", 0.044, 0.2899, 0.25], ["O", "12l", 0.0969, 0.3809, 0.0563], ["O", "12l", 0.4205, 0.0871, 0.6534]], "relaxed_in": "r²SCAN", "starting_structure": "a calculated one from the Materials Project"}, "values": {"mean_charges_e": {"Gd": 2.27, "Ta": 3.08, "O": -1.25}, "charges_of_unlike_sites_e": {"O1": -1.3, "O2": -1.25, "O3": -1.18, "O4": -1.29, "O5": -1.23}, "mean_basin_volumes_Å3": {"Gd": 15.4, "Ta": 8.9, "O": 13.2}}, "ground_state": {"method": "r²SCAN", "program": "our DFT code", "energy_above_hull_meV_per_atom": 0, "magnetic_order": "ferromagnetic", "kind_of_order_is_decided_in_this_method": false}, "notes_on_the_results": {"notes": ["The remaining notes are on the crystal's structure and ground state.", "The magnetic order is undecided, since the lowest states are too close to rank with confidence.", "The ground state's band edges weren't searched for again with spin–orbit coupling, so its gap with that may be too wide."]}, "run_times": {"this_property": ["Our DFT code, r²SCAN single point with Bader charges (54 atoms, 72 k-points, spin-polarised): 2.6 min on 16 vCPUs (AMD EPYC)."]}}